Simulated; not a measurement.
{"formula": "YScNi2Sb2", "space_group": "Pm", "property": "Mössbauer parameters", "of": {"nucleus": "121Sb"}, "method": {"name": "r²SCAN", "program": "dft", "known_error": "In our tests its isomer shifts missed 16 measured ones by 0.5 mm/s on average, and its quadrupole couplings missed 83 measured ones of various elements, three of them Sb's, by 10% in the median."}, "notes": ["The parameters are for atoms at rest. Velocities are for the γ ray of 37.13 keV. The coupling is eQVzz, for the ground level's tabulated quadrupole moment Q of −543 mb (Stone, IAEA, INDC(NDS)-0833, 2021). A site's number counts its element's sites in the structure's order.", "The isomer shift is against InSb, from the density at the nucleus by a straight line that is fitted to the measured shifts of 16 sites. In our tests that line put InSb itself at +0.47 mm/s, and not at zero. How well it ranks similar crystals hasn't been tested.", "Spin–orbit coupling is left out, which can move the gradients at and beside Sb. In our tests it moved some heavy elements' by next to nothing, and Bi's in Bi₂Se₃ by over half.", "Where the asymmetry is near 1, the signs and Vzz's axis say little."], "caution": "Some of these results are doubtful; see the notes after them.", "values": {"sites": {"Sb1": {"isomer_shift_mm_per_s": 2.36, "quadrupole_coupling_mm_per_s": 2.56, "Vzz_1e21_V_per_m2": -5.84, "asymmetry": 0.49, "Vzz_axis": "at 56° to its shortest bond (to Ni)"}, "Sb2": {"isomer_shift_mm_per_s": 2.37, "quadrupole_coupling_mm_per_s": 1.64, "Vzz_1e21_V_per_m2": -3.73, "asymmetry": 0.27, "Vzz_axis": "at 29° to its shortest bond (to Ni)"}, "Sb3": {"isomer_shift_mm_per_s": 2.52, "quadrupole_coupling_mm_per_s": 1.51, "Vzz_1e21_V_per_m2": -3.45, "asymmetry": 0.92, "Vzz_axis": "at 55° to its shortest bond (to Ni)"}, "Sb4": {"isomer_shift_mm_per_s": 2.29, "quadrupole_coupling_mm_per_s": -1.31, "Vzz_1e21_V_per_m2": 2.99, "asymmetry": 0.4, "Vzz_axis": "towards a neighbouring Ni"}, "Sb5": {"isomer_shift_mm_per_s": 2.19, "quadrupole_coupling_mm_per_s": -1.54, "Vzz_1e21_V_per_m2": 3.51, "asymmetry": 0.29, "Vzz_axis": "at 54° to its shortest bond (to Ni)"}, "Sb6": {"isomer_shift_mm_per_s": 2.38, "quadrupole_coupling_mm_per_s": 1.33, "Vzz_1e21_V_per_m2": 3.04, "asymmetry": 0.98}, "Sb7": {"isomer_shift_mm_per_s": 2.12, "quadrupole_coupling_mm_per_s": -2.73, "Vzz_1e21_V_per_m2": 6.23, "asymmetry": 0.04, "Vzz_axis": "at 53° to its shortest bond (to Ni)"}, "Sb8": {"isomer_shift_mm_per_s": 2.2, "quadrupole_coupling_mm_per_s": -1.62, "Vzz_1e21_V_per_m2": 3.69, "asymmetry": 0.14, "Vzz_axis": "towards a neighbouring Ni"}}, "mean_isomer_shift_mm_per_s": 2.3}, "structure": {"cell": {"a": 8.79, "b": 4.386, "c": 13.163, "beta": 109.38}, "sites": [["Y", "1a", 0, 0, 0], ["Y", "1a", 0.2495, 0, 0.5001], ["Y", "1a", 0.5016, 0, 0.002], ["Y", "1b", 0.125, 0.5, 0.7493], ["Sc", "1a", 0.7471, 0, 0.4981], ["Sc", "1b", 0.376, 0.5, 0.2518], ["Sc", "1b", 0.6249, 0.5, 0.7484], ["Sc", "1b", 0.8739, 0.5, 0.2503], ["Ni", "1a", 0.1882, 0, 0.8755], ["Ni", "1a", 0.4413, 0, 0.3727], ["Ni", "1a", 0.6859, 0, 0.8692], ["Ni", "1a", 0.9296, 0, 0.3724], ["Ni", "1b", 0.0656, 0.5, 0.1328], ["Ni", "1b", 0.3236, 0.5, 0.628], ["Ni", "1b", 0.567, 0.5, 0.1334], ["Ni", "1b", 0.8043, 0.5, 0.6202], ["Sb", "1a", 0.125, 0, 0.2515], ["Sb", "1a", 0.382, 0, 0.7503], ["Sb", "1a", 0.6264, 0, 0.2535], ["Sb", "1a", 0.8661, 0, 0.7445], ["Sb", "1b", 0.2527, 0.5, 0.0053], ["Sb", "1b", 0.5043, 0.5, 0.498], ["Sb", "1b", 0.7506, 0.5, 0.0002], ["Sb", "1b", 0.9899, 0.5, 0.4959]], "relaxed_in": "r²SCAN", "starting_structure": "a calculated one from the Open Quantum Materials Database"}, "ground_state": {"method": "r²SCAN", "program": "dft", "energy_above_hull_meV_per_atom": 14, "magnetic_order": "none"}, "notes_on_the_results": {"notes": ["At Sb6 the asymmetry is so near 1 that the quadrupole coupling and Vzz have no sign.", "By Löwdin's projections, Sb1's valence shell holds 1.54 s and 3.94 p electrons, of which the p orbital along the axis of Vzz holds 1.31 electrons, and the two across it 1.31 each on average; Sb2's valence shell holds 1.51 s and 3.89 p electrons, of which the p orbital along the axis of Vzz holds 1.30 electrons, and the two across it 1.29 each on average; Sb7's valence shell holds 1.52 s and 3.90 p electrons, of which the p orbital along the axis of Vzz holds 1.30 electrons, and the two across it 1.30 each on average. These counts move charge from anions to cations, so they compare only between sites with like neighbours, and to about 0.03 electron. In our tests an imbalance of under 0.2 electron followed the gradient poorly. In a few test crystals an s electron was worth about −19 mm/s of shift, and a p electron +1.", "The remaining notes are on the crystal's structure and ground state.", "The ground state's band edges weren't searched for again with spin–orbit coupling, so its gap with that may be too wide.", "Without spin–orbit coupling, a narrow gap in r²SCAN of a compound of Sb, Te, Hg or Tl can be too wide as well as too narrow."]}, "run_times": {"this_property": ["r²SCAN single point with electric field gradients (24 atoms, 72 k-points): 49 s on 16 vCPUs (AMD EPYC).", "r²SCAN single point (24 atoms, 72 k-points): 81 s on 16 vCPUs (AMD EPYC).", "Together these used 35 vCPU-minutes."]}}